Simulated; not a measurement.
{"material": "A free film of polar orthorhombic (Pca2₁) Hf0.5Zr0.5O2 with (010) faces, 6 layers of cations thick, at its crystal's own lattice, with 1 × (HF taken up) on each face of the cell", "series": ["A free film of polar orthorhombic (Pca2₁) Hf0.5Zr0.5O2 with (010) faces, 6 layers of cations thick, at its crystal's own lattice, with both faces ended alike. What changes is the ending.", "A free film of a compound in the phase polar orthorhombic (Pca2₁) with (010) faces, 6 layers of cations thick, at its crystal's own lattice, with 1 × (HF taken up) on each face of the cell. What changes is the compound.", "A free film of Hf0.5Zr0.5O2 with faces that come from the fluorite cube's {100}, 6 layers of cations thick, at its crystal's own lattice, with 1 × (HF taken up) on each face of the cell. What changes is the phase and its face.", "A free film of polar orthorhombic (Pca2₁) Hf0.5Zr0.5O2 with (010) faces, 6 layers of cations thick, at its crystal's own lattice, with n × (HF taken up) on each face of the cell. What changes is the number n."], "method": "Plane-wave PAW DFT in VASP 6.6.1, with static nuclei and a 600 eV cutoff, on a neutral periodic film of Zr6Hf6O24F2H2 with 14 Å of vacuum and a dipole correction. It was cut from the crystal's r²SCAN+rVV10 structure (indexed on a cell of 5.248, 5.039 and 5.061 Å at 90.0°, 90.2° and 90.0°), with a face of 5.061 × 5.248 Å at 90.2°. Hf and Zr fill alternate planes, which cross the film. Energies are on a 2×2 k-mesh that is shifted off Γ. Levels are on a 2×2 one with Γ, which can miss a band's edge, and so are HSE06's energies, as differences from r²SCAN+rVV10's. One-shot HSE06 is HSE06's energy and levels on r²SCAN+rVV10's orbitals, without self-consistency. There is no vibrational energy, substrate or electrode. The learned potential PET-MAD, with an electrostatic term of ours, relaxed 423 arrangements of a face on 1 cut of the crystal, with the inside held, and then 48 whole films. It also relaxed 10 starts made from the forms that like films take at another thickness or strain, in a smaller cell or in a like compound, or from its own with Hf and Zr exchanged. With steps from PET-MAD, r²SCAN+rVV10 relaxed 7 structures, and this is the lowest that keeps the phase. The others ended +0.01, +0.02, +0.07, +0.08, +0.09 and +0.14 eV from it. No larger cell was searched, and no other phase unless this film or a like one fell into it. Every atom was free, with no symmetry. The other functionals' values are single points on that structure and on its crystal's. By our own marks, a film keeps its phase if at most a twentieth of its middle layers' bonds break, as few are new, and as vectors they lie within 0.35 Å of the crystal's on average. A bond that moves by over 1.2 Å counts as broken.", "known_errors": ["We have no measured energy for this sort of ending.", "The crystals' ionisation energies in HSE06, one-shot or self-consistent, against 9 from photoemission on oxides and GaN: 7% off on average (our mark is 10%), and 3 are too large in size; the changes between them are 71% off (mark 50%), and 24 of 27 go the right way. This missed our marks.", "A search with twice the effort, from another seed, found a lower form, by over 0.02 J/m², in 3 of 34 films with an ending or moved ions that keep their phase. The largest gain was 0.09 J/m², or 8% of their mean surface energy.", "The records give the forms so found, but a film with no such start may have missed as much.", "With hydrogen on the faces, the levels depend on which of several nearly tied arrangements is lowest. In 33 of our first 94 watered films with several forms, those within 0.1 eV of each other differed by over 0.5 eV in the vacuum's step, and by up to 1.9 eV, or 30% of an ionisation energy.", "In PBEsol, Quantum ESPRESSO's energies for each area differ from VASP's by 1.1% on average, in 82 of our bare films.", "On average over the 306 of our bare Hf0.5Zr0.5O2 films that had both, one-shot HSE06 differs from self-consistent HSE06 by 0.2% in the energy for each area, +0.05 eV (+0.6%) in the ionisation energy and +0.13 eV (+2.4%) in the gap."], "doubts": ["Some of these results are doubtful; see the notes after them."], "thickness_at_the_crystal's_density_nm": 1.51, "r²SCAN+rVV10_phase": "Of the 40 bonds that its middle has as cut, it has broken 0, and it has made 0 new. As vectors they lie 0.05 Å from the crystal's. The coordination there is 6.8. So it keeps its phase.", "energies": {"about": "The film's energy over that of its crystal and the gases, for the area of its two faces, so it's their mean. The cell takes up 2 HF, as free molecules at 0 K.", "surface_energy_J_per_m2": {"r²SCAN+rVV10": 0.691, "r²SCAN": 0.515, "PBEsol": 0.465, "LDA": 0.481, "one-shot HSE06": 0.488, "HSE06": 0.484, "spread_as_percent_of_the_main_value": 33}, "the_compound's_usual_phase": "monoclinic (P2₁/c)", "the_film's_energy_over_that_phase's_crystal_and_the_gases_meV_per_cation": {"r²SCAN+rVV10": 229.5, "r²SCAN": 197.0, "PBEsol": 183.7, "LDA": 176.3, "one-shot HSE06": 200.9, "HSE06": 200.1}, "its_own_crystal's_part_of_that_meV_per_cation": {"r²SCAN+rVV10": 38.7, "r²SCAN": 54.6, "PBEsol": 55.2, "LDA": 43.3, "one-shot HSE06": 66.1, "HSE06": 66.5}, "coverage": "3.76 × (HF taken up) per nm²", "energy_of_the_change_from_the_bare_film_eV": {"for": "each (HF taken up)", "r²SCAN+rVV10": -2.505, "r²SCAN": -2.397, "PBEsol": -2.221, "LDA": -2.558, "one-shot HSE06": -2.23, "HSE06": -2.23, "methods_agree_on_the_sign": "yes"}}, "r²SCAN+rVV10_stress": {"about": "The film's stress beyond its crystal's, as the mean of its two faces. It's positive where a face would shrink, and x is along the cell's first axis.", "surface_stress_N_per_m": {"xx": -2.52, "yy": 0.72, "xy": -0.16}}, "r²SCAN+rVV10_polarisation": {"cations'_mean_shift_against_the_anions_along_x_y_and_the_normal_A": {"in_the_crystal": [-0.288, 0.015, 0.0], "in_the_film's_middle": [-0.3, 0.017, 0.0]}, "about_that_shift": "The film's is the crystal's, plus the mean change in each middle cation's offset from the centre of the 8 anions that are its nearest in the unstrained crystal.", "that_shift_in_the_middle_along_the_crystal's_as_percent_of_it": 104}, "levels_eV": {"the_top's_vacuum_over_the_bottom's": {"r²SCAN+rVV10": 0.0, "r²SCAN": 0.0, "PBEsol": 0.0, "LDA": 0.0, "HSE06": 0.0}, "about_the_edges": "Against the vacuum beside each face. The film's own edges are its last filled and first empty levels, wherever in the film they lie. The crystal's edges are those of the bulk, placed by the mean potential at the middle layers' cations, so they leave out surface states and confinement.", "the_film's_own_edges": {"r²SCAN+rVV10": {"top": {"ionisation_energy": 8.1, "electron_affinity": 3.57}, "bottom": {"ionisation_energy": 8.1, "electron_affinity": 3.57}, "gap": 4.53}, "one-shot HSE06": {"top": {"ionisation_energy": 8.88, "electron_affinity": 3.1}, "bottom": {"ionisation_energy": 8.88, "electron_affinity": 3.1}, "gap": 5.78}, "HSE06": {"top": {"ionisation_energy": 8.91, "electron_affinity": 3.23}, "bottom": {"ionisation_energy": 8.91, "electron_affinity": 3.23}, "gap": 5.68}}, "the_crystal's_edges": {"r²SCAN+rVV10": {"top": {"ionisation_energy": 8.14, "electron_affinity": 3.57}, "bottom": {"ionisation_energy": 8.15, "electron_affinity": 3.57}, "gap": 4.57}, "one-shot HSE06": {"top": {"ionisation_energy": 8.9, "electron_affinity": 3.1}, "bottom": {"ionisation_energy": 8.9, "electron_affinity": 3.11}, "gap": 5.8}, "HSE06": {"top": {"ionisation_energy": 8.95, "electron_affinity": 3.24}, "bottom": {"ionisation_energy": 8.95, "electron_affinity": 3.24}, "gap": 5.71}}, "change_in_the_crystal's_ionisation_energy_from_the_bare_film_as_the_faces'_mean": {"r²SCAN+rVV10": 0.43, "one-shot HSE06": 0.42, "HSE06": 0.48, "methods_agree_on_the_sign": "yes"}}, "r²SCAN+rVV10_structure": {"about": "Coordinations are Hoppe's effective ones, with their weighted bond lengths. An anion's charge is Bader's, with its hydrogens'. A face's anions are those down to 1.2 Å under its outer layer of cations.", "space_group_within_0.05_A": "Pc", "its_cut_leaves_two_like_faces": true, "the_crystal": {"coordination": 6.8, "bond_A": 2.139, "bader_charge_e": 2.67, "anions": ["4 O on 3 cations at 2.11 Å, -1.33 e", "4 O on 4 cations at 2.18 Å, -1.34 e"]}, "layers_of_cations_from_the_top": {"coordination": [5.9, 6.8, 6.8, 6.8, 6.8, 5.9], "bond_A": [2.093, 2.139, 2.143, 2.143, 2.139, 2.093], "bader_charge_e": [2.65, 2.66, 2.67, 2.67, 2.66, 2.65]}, "spacings_between_them_A": [2.309, 2.699, 2.331, 2.699, 2.309], "their_changes_from_the_crystal's_percent": [-1.5, 0.2, -0.6, 0.2, -1.5], "each_face's_anions_and_any_foreign_ones_inside": {"top": ["1 F on 1 cation at 1.96 Å, -0.73 e", "1 O on 2 cations at 1.97 Å, -1.21 e", "2 O on 4 cations at 2.20 Å, -1.36 e", "1 OH on 2 cations at 2.11 Å, -0.65 e"], "bottom": ["1 F on 1 cation at 1.96 Å, -0.73 e", "1 O on 2 cations at 1.97 Å, -1.21 e", "2 O on 4 cations at 2.20 Å, -1.36 e", "1 OH on 2 cations at 2.11 Å, -0.65 e"]}, "cell_A": [[5.061, 0.0, 0.0], [-0.019, 5.248, 0.0], [0.0, 0.0, 29.6]], "fractional_positions": {"F": "0.2860 0.3265 0.7640; 0.2843 0.8256 0.2360", "H": "0.3141 0.9880 0.7638; 0.3137 0.4875 0.2362", "O": "0.3910 0.8637 0.7435; 0.8918 0.6844 0.7413; 0.9851 0.2399 0.6798; 0.4796 0.2716 0.6767; 0.4834 0.7479 0.6629; 0.9881 0.7583 0.6586; 0.6101 0.1215 0.5988; 0.1072 0.3672 0.5975; 0.6083 0.6238 0.5718; 0.1175 0.8712 0.5716; 0.4898 0.2633 0.5073; 0.9921 0.2375 0.5071; 0.9921 0.7375 0.4929; 0.4898 0.7633 0.4927; 0.1174 0.3710 0.4284; 0.6082 0.1237 0.4282; 0.1071 0.8670 0.4025; 0.6100 0.6214 0.4012; 0.9880 0.2580 0.3413; 0.4833 0.2476 0.3371; 0.4795 0.7713 0.3232; 0.9849 0.7396 0.3202; 0.8916 0.1842 0.2587; 0.3910 0.3631 0.2565", "Hf": "0.2180 0.5470 0.7119; 0.2389 0.0422 0.6306; 0.2409 0.5356 0.5392; 0.2409 0.0355 0.4608; 0.2387 0.5420 0.3694; 0.2177 0.0467 0.2881", "Zr": "0.7333 0.9527 0.7052; 0.7346 0.4656 0.6305; 0.7422 0.9672 0.5395; 0.7421 0.4671 0.4605; 0.7345 0.9654 0.3695; 0.7331 0.4524 0.2948"}}, "notes_on_the_results": {"doubts": ["The bare film that its change counts from is only metastable, 0.40 J/m² over one that has left the phase, in r²SCAN+rVV10."]}, "run_times": ["a crystal's r²SCAN+rVV10 relaxation in VASP, with steps from PET-MAD, 2 runs (12 atoms): 255 to 281 s each on 16 vCPUs (AMD EPYC, Intel Xeon).", "a search of the faces with the learned potential PET-MAD, 5 runs (36 to 40 atoms): 166 to 245 s each on 16 vCPUs (AMD EPYC, Intel Xeon).", "a film's r²SCAN+rVV10 relaxation in VASP, with steps from PET-MAD, 12 runs (36 to 40 atoms): 579 to 1,616 s each on 16 vCPUs (AMD EPYC, Intel Xeon).", "relaxations with the learned potential PET-MAD, 10 runs (36 to 40 atoms): 25 to 117 s each on 8 vCPUs (AMD EPYC, Intel Xeon).", "a film's single points in VASP, in r²SCAN+rVV10, r²SCAN, PBEsol and the LDA, with Bader's charges by critic2, 2 runs (36 to 40 atoms): 504 to 713 s each on 16 vCPUs (AMD EPYC, Intel Xeon).", "a film's one-shot HSE06 single point in VASP, after one in r²SCAN+rVV10, 2 runs (36 to 40 atoms): 392 to 447 s each on 16 vCPUs (AMD EPYC).", "a film's HSE06 single point in VASP, after one in r²SCAN+rVV10, 2 runs (36 to 40 atoms): 1,589 to 2,778 s each on 32 vCPUs (AMD EPYC).", "a crystal's single points in VASP, in r²SCAN+rVV10, r²SCAN, PBEsol and the LDA, with Bader's charges by critic2 (12 atoms): 218 s on 8 vCPUs (AMD EPYC).", "a crystal's one-shot HSE06 single point in VASP, after one in r²SCAN+rVV10, 3 runs (12 atoms): 122 to 210 s each on 8 vCPUs (AMD EPYC).", "a crystal's HSE06 single point in VASP, after one in r²SCAN+rVV10 (12 atoms): 890 s on 16 vCPUs (AMD EPYC).", "a crystal's single points in VASP, in r²SCAN+rVV10, r²SCAN, PBEsol and the LDA, with Bader's charges by critic2, 2 runs (12 atoms): 169 to 322 s each on 16 vCPUs (AMD EPYC).", "a crystal's HSE06 single point in VASP, after one in r²SCAN+rVV10, 2 runs (12 atoms): 929 to 1,161 s each on 32 vCPUs (AMD EPYC).", "a molecule's r²SCAN+rVV10 relaxation in VASP, and its single points in the other functionals (2 atoms): 496 s on 16 vCPUs (AMD EPYC)."]}